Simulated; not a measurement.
{"formula": "AgMnV2O7", "space_group": "C2", "property": "lattice thermal conductivity", "of": {"temperature_K": 600}, "method": {"name": "the phonons' Boltzmann equation with three-phonon, four-phonon and isotope scattering but none by spins, and wave-like tunnelling between branches, on forces from r²SCAN+U", "program": "The DFT code, phono3py 4.13 and FourPhonon 1.3, with our own scripts for the force constants", "known_error": "In our tests near 300 K, some in PBEsol, crystals that were too anharmonic for this method or had imaginary modes came out at 0.3 to 4 times the measured value."}, "notes": ["The crystal is taken as perfectly ordered, and any mixing of its elements on one kind of site, as in a solid solution, would usually lower the conductivity, and greatly if their masses differ widely.", "The forces are those of the ferromagnetic state that was calculated, at 0 K. Heat that the spins carry is left out, and so is their scattering of phonons. That scattering would lower the lattice's part, above all where the spins are disordered. In our test at 300 K, MnF₂, MnO and MnTe, and NiO and Fe₂O₃ with a U, came out at 0.7 to 1.4 times their measured conductivities, but Cr₂O₃ at 3.4 times.", "Wavevectors q are in the reciprocal axes of the conventional cell.", "The remaining notes are on the crystal's structure and ground state.", "In our tests on oxides, the gap in r²SCAN with a U missed measured ones by 0.5 eV on average, and was about as often too wide as too narrow.", "r²SCAN+U can choose the wrong magnetic order, or give one to a crystal that really has none."], "caution": "Some of these results are doubtful; see the notes after them.", "structure": {"cell": {"a": 7.399, "b": 8.299, "c": 4.862, "beta": 106.3}, "sites": [["Ag", "2a", 0, 0, 0], ["Mn", "2a", 0, 0.3985, 0], ["V", "4c", 0.2032, 0.7388, 0.4173], ["O", "2b", 0, 0.8189, 0.5], ["O", "4c", 0.1216, 0.2264, 0.2638], ["O", "4c", 0.1472, 0.5561, 0.257], ["O", "4c", 0.2299, 0.3659, 0.802]], "relaxed_in": "r²SCAN+U (U = 1.7 eV on Mn and 1 eV on V)", "starting_structure": "a calculated one from the Open Quantum Materials Database"}, "values": {"conductivity_W_per_m_K": null}, "ground_state": {"method": "r²SCAN+U", "program": "dft", "energy_above_hull_meV_per_atom": 10, "magnetic_order": "ferromagnetic"}, "notes_on_the_results": {"notes": ["The conductivity isn't settled, since at 600 K the calculated widths of its phonons are on average 16.1% of their frequencies, counting none as over 100%, and we trust this perturbation theory only up to 8%. Without four-phonon scattering, whose calculated rates are unsure once they are so high, the mean width would be 10.3%. The fitted force constants give no imaginary phonon.", "The solution itself came to 1.06 W/(m K), as a mean over directions. That and the figures below may be far off, and count as no values. In our tests, crystals that were too anharmonic mostly came out at 0.4 to 0.9 times their measured conductivities, but CuI at 4 times. The force constants were fitted to the forces in 142 randomly displaced supercells, with Born charges found by perturbation theory with PBEsol+U, on the crystal as relaxed in that, with a U of 3.9 eV on Mn and 2.4 eV on V.", "By direction, the solution came to 0.98 W/(m K) along a, 0.96 along b and 1.11 along c, and its principal values are 0.87, 0.96 and 1.36. The lowest lies 29° from a.", "The heat capacity is 2.91 MJ/(m³ K). In displacements as large as classical thermal motion's, the cubic forces are 23% of the harmonic ones. The strongest bonds set that figure, which says little of a loosely held atom. Over all the modes, most of which carry little heat, the phonons' widths are on average 16.1% of their frequencies, and would be 10.3% without four-phonon scattering. Four-phonon collisions make 31% of the scattering of those that carry the heat.", "Half of the heat is carried by phonons below 129 cm⁻¹, and nine tenths below 735, in a spectrum that reaches 919 and whose widest gap runs from 550 to 661. Half is carried by free paths of over 0.45 nm, in modes that hold 7.1% of the heat capacity. Half is carried by phonons that are faster than 2.0 km/s, and half by those that live longer than 0.25 ps. These medians follow whichever modes still carry the heat, so more scattering can raise them.", "By frequency, in steps of 100 cm⁻¹ from zero, the shares of the heat are 44, 18, 8, 10, 2, 0, 4 and 10%, with 4% above 800. By branch, counted from the lowest at each wavevector, the first 6 carry 5, 15, 13, 11, 2 and 3%, and the other 27 together 52%.", "These are the 8 modes with the largest shares of the heat on this mesh of 770 wavevectors, each with its number of equivalent wavevectors, its frequency, speed and lifetime, and their joint share: branch 4 at q = (1/7, 1/5, 0), ×4, 56 cm⁻¹, 4.7 km/s, 1.0 ps, 1.7%; branch 1 at q = (0, 0, 1/11), ×2, 16 cm⁻¹, 3.6 km/s, 3.6 ps, 1.6%; branch 4 at q = (1/7, 0, 0), ×2, 40 cm⁻¹, 5.6 km/s, 0.98 ps, 1.2%; branch 4 at q = (1/7, 1/5, −1/11), ×4, 60 cm⁻¹, 4.7 km/s, 0.74 ps, 1.1%; branch 2 at q = (1/7, 1/5, 0), ×4, 24 cm⁻¹, 2.7 km/s, 2.0 ps, 1.1%; branch 1 at q = (1/7, 0, −1/11), ×2, 13 cm⁻¹, 2.3 km/s, 5.3 ps, 1.1%; branch 2 at q = (1/7, 0, −1/11), ×2, 22 cm⁻¹, 2.4 km/s, 5.0 ps, 1.1%; branch 2 at q = (1/7, 0, 1/11), ×2, 28 cm⁻¹, 3.2 km/s, 2.7 ps, 0.8%. The modes nearest Γ also stand for the longer waves that the mesh misses, so their shares, and those of the lowest frequencies, depend on the mesh. The four-phonon rates are sampled at random, so the lifetime and share of a mode that is scattered mostly that way can be far off.", "It would be 18% higher without four-phonon scattering, the same with one isotope of each element, and the same by relaxation times, which treat every collision as resisting the flow. Tunnelling between modes gives 69% of it, or 0.73 W/(m K), which is left out of the shares of the heat above. In grains of 100 nm, whose walls scatter every phonon, it is 1.06 W/(m K), or 100% as much. That includes 0.73 W/(m K) of tunnelling, which was calculated again with the walls' scattering added to the modes' widths. Of the heat in those grains, tunnelling aside, half is carried below 132 cm⁻¹ and nine tenths below 737, and the lowest three branches carry 32%. With tunnelling, the conductivity within such a grain is 0.98 W/(m K) along a, 0.95 along b and 1.10 along c. Tunnelling isn't calculated again for the mean values without four-phonon scattering and with one isotope of each element, but is held at 0.73 W/(m K).", "By the fitted force constants, the lowest optical mode at Γ is 26 cm⁻¹, with 71% of its kinetic energy on Ag, 13% on O and 12% on V; and the lowest mode of the waves that double the cell, at the zone-boundary point q = (1, 0, 0), is 13 cm⁻¹, with 96% of its kinetic energy on Ag. Under 40 cm⁻¹ the fit can be off by tens of cm⁻¹, and can hide a weak instability. A mode can be low because its atoms are heavy, so these shares needn't show which atom is held most loosely.", "At 600 K its phonons are strongly damped. Heat then also shifts their frequencies, which is left out, and can change the value by a third or more.", "In its harmonic spectrum, by frozen waves, a mode at Γ or on the zone's boundary is too soft, beside the calculation's noise, to be sure of its frequency or that it's real."]}, "run_times": {"this_property": ["Drawing of randomly displaced supercells: 2 s on 4 vCPUs (Intel Xeon).", "r²SCAN+U single point, 146 runs (spin-polarised): from 13 s (33 atoms, 12 k-points) to 72 s (55 atoms, 3×3×3 k-mesh) on 16 vCPUs, summing to 63 min.", "PBEsol+U single point, 6 runs (11 atoms, spin-polarised): from 10 s (40 k-points, light settings) to 48 s (288 k-points) on 4 vCPUs (AMD EPYC), summing to 2.3 min.", "PBEsol+U search for the lowest filling of the orbitals, 2 runs (11 atoms, 3×3×3 k-mesh, spin-polarised, light settings): 8 to 40 s each on 4 vCPUs (AMD EPYC).", "PBEsol+U relaxation (11 atoms, 147 k-points, spin-polarised, 6 steps): 18 s on 16 vCPUs (AMD EPYC).", "PBEsol+U single point with band energies, 3 runs (11 atoms, 288 k-points, spin-polarised): from 18 s (bands at 33 k-points) to 26 s (bands at 267 k-points) on 16 vCPUs (AMD EPYC), summing to 64 s.", "PBEsol+U DFPT permittivity and Born charges with their ground state (11 atoms, 288 k-points, further k-points of its own for the field's response, spin-polarised): 90 s on 16 vCPUs (AMD EPYC).", "phono3py and FourPhonon, phonon Boltzmann transport with three-phonon scattering and randomly sampled four-phonon processes, after a fit of force constants to given forces (11 atoms, 770 three-phonon q-points): 6.0 min on 16 vCPUs (Intel Xeon).", "Together these used 19 vCPU-hours."]}}